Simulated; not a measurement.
{"formula": "MgAg2Al", "space_group": "P4/mmm", "property": "plasma frequency and Fermi velocity", "method": {"name": "r²SCAN", "program": "The DFT code and BoltzTraP2 26.3.1", "known_error": "In our tests on 28 metals, its plasma frequencies missed the measured ones by 13% in the median and were mostly too high, most of all in the magnets Fe and FeSn, at 1.7 and 2.6 times the measured."}, "notes": ["BoltzTraP2 interpolated the bands from 671 irreducible k-points. The sums over the Fermi surface are at 300 K, without spin–orbit coupling. The plasma frequency is Drude's, unscreened. All electrons are taken to have one mean free path λ, which isn't calculated. Correlations that make electrons heavier are left out."], "values": {"plasma_frequency_eV": 7.25, "rms_fermi_velocity_1e5_m_per_s": 13.0, "resistivity_times_mean_free_path_1e-16_ohm_m2": 12.6, "lowest_plasma_frequency_eV": 6.57, "highest_plasma_frequency_eV": 7.57, "resistivity_times_mean_free_path_along_best_axis_1e-16_ohm_m2": 11.7, "resistivity_times_mean_free_path_along_worst_axis_1e-16_ohm_m2": 14.8}, "structure": {"cell": {"a": 3.197, "c": 6.641}, "sites": [["Mg", "1a", 0, 0, 0], ["Ag", "2h", 0.5, 0.5, 0.266], ["Al", "1b", 0, 0, 0.5]], "relaxed_in": "r²SCAN", "starting_structure": "a calculated one from the Open Quantum Materials Database"}, "ground_state": {"method": "r²SCAN", "program": "dft", "energy_above_hull_meV_per_atom": 36, "magnetic_order": "none"}, "notes_on_the_results": {"notes": ["The plasma frequency is 7.57 eV in the ab plane and 6.57 along c, with a root mean square of 7.25. On their own k-mesh, these sums have 0.20 states per eV and atom at the Fermi level.", "The resistivity times λ is 11.7 × 10⁻¹⁶ Ω m² in the ab plane and 14.8 along c, with a harmonic mean of 12.6.", "The remaining notes are on the crystal's structure and ground state.", "The crystal lies 36 meV per atom above another structure of this formula, one from the Materials Project in space group Fm-3m."]}, "run_times": {"this_property": ["r²SCAN single point with band energies, 5 runs (4 atoms, 648 k-points): from 10 s (bands at 108 k-points) to 27 s (bands at 671 k-points) on 4 vCPUs (Intel Xeon), summing to 74 s.", "BoltzTraP2, band interpolation and Boltzmann transport, 3 runs (4 atoms, 4 bands): from 7 s (108 irreducible k-points) to 15 s (671 irreducible k-points) on 4 vCPUs (AMD EPYC), summing to 31 s.", "Together these used 7.0 vCPU-minutes."]}}